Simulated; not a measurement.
{"formula": "CaCu2GaSi", "space_group": "Imm2", "property": "relaxed structure and formation energy", "method": {"name": "r²SCAN", "program": "dft", "known_error": "On alloys and other crystals with few anions or none in our tests, it missed measured formation enthalpies by 0.05 eV per atom and volumes by 1.5% on average. Its competing phases and elements may have used any of our builds. Put on one zero, their energies agreed within 0.13 meV per atom in nine of ten, but about one magnetic run in fifty ended in another state."}, "notes": ["A learned potential took the relaxation's first steps, and DFT finished it. No distortion of lower symmetry was looked for, except any that an order of spins or orbitals brings, so the crystal may be unstable against one.", "The hull is built from a list of measured and predicted phases of these elements, in the same method. Most of those were relaxed by a learned potential and then loosely by DFT, which in a few left the potential's cell as it was.", "In our tests the cohesive energies of 22 transition metals missed by 0.4 eV per atom on average, and a compound carries its elements' errors in proportion.", "The states at the Fermi level are averaged over about 0.1 eV.", "A label such as Cu1 counts that element's sites, in the structure's order.", "The formation energy is relative to fcc Ca, fcc Cu, α-Ga and diamond Si.", "Our list of phases has no other structure of this formula, so none was compared."], "values": {"formation_energy_eV_per_atom": -0.336, "energy_above_hull_meV_per_atom": 60, "cohesive_energy_eV_per_atom": 3.81, "band_gap_eV": 0.0, "states_at_fermi_level_per_eV_per_atom": 0.35, "unenhanced_sommerfeld_coefficient_mJ_per_K2_per_mol_of_atoms": 0.82, "density_g_per_cm3": 5.23, "volume_Å3_per_atom": 16.81, "magnetic_order": "none", "dimensions_of_bonding": 3, "is_polar": true, "nearest_neighbours_Å": {"Cu–Si": 2.32, "Cu–Ga": 2.45, "Ca–Cu": 3.07}, "neighbours": {"Ca": "8 Cu (4 at 3.07, 2 at 3.17 and 2 at 3.38 Å), 4 Si at 3.09 Å and 4 Ga (2 at 3.21 and 2 at 3.35 Å)", "Cu1": "1 Si at 2.32 Å, 2 Ga at 2.45 Å, 2 Cu at 2.54 Å and 4 Ca at 3.07 Å", "Cu2": "2 Si at 2.40 Å, 2 Cu at 2.54 Å, 4 Ga at 2.86 Å and 4 Ca (2 at 3.17 and 2 at 3.38 Å)", "Ga": "6 Cu (2 at 2.45 and 4 at 2.86 Å), 2 Si at 2.49 Å and 4 Ca (2 at 3.21 and 2 at 3.35 Å) [distorted cuboctahedron]", "Si": "3 Cu (1 at 2.32 and 2 at 2.40 Å), 2 Ga at 2.49 Å and 4 Ca at 3.09 Å"}, "lowest_mixture_of_other_formulas": [{"formula": "CaCu2Si2", "space_group": "I4/mmm", "share_of_atoms": 0.5, "formation_energy_eV_per_atom": -0.432, "structure_is_from": "the Materials Project"}, {"formula": "CaGa2", "space_group": "P6_3/mmc", "share_of_atoms": 0.3, "formation_energy_eV_per_atom": -0.601, "structure_is_from": "the Materials Project"}, {"formula": "Cu", "share_of_atoms": 0.2}], "energy_above_that_mixture_meV_per_atom": 60}, "structure": {"cell": {"a": 4.001, "b": 4.068, "c": 10.328}, "sites": [["Ca", "2a", 0, 0, 0], ["Cu", "2a", 0, 0, 0.3896], ["Cu", "2b", 0, 0.5, 0.7381], ["Ga", "2b", 0, 0.5, 0.2573], ["Si", "2a", 0, 0, 0.6141]], "relaxed_in": "r²SCAN", "before_relaxation": {"source": "a calculated one from the Alexandria database", "space_group": "Imm2", "cell": {"a": 4.022, "b": 4.06, "c": 10.565}, "sites": [["Ca", "2a", 0, 0, 0], ["Cu", "2a", 0, 0, 0.3914], ["Cu", "2b", 0, 0.5, 0.7379], ["Ga", "2b", 0, 0.5, 0.2558], ["Si", "2a", 0, 0, 0.6126]]}}, "notes_on_the_results": {"notes": ["No lower state came from starting with parallel spins."]}, "run_times": {"relaxation_and_ground_state": ["The learned potential PET-MAD, first guess at the structure, which DFT may not use (5 atoms): 8 s on 4 vCPUs (Intel Xeon).", "r²SCAN single point, 5 runs (5 atoms): from 7 s (120 k-points, spin-polarised) to 15 s (1,125 k-points) on 4 vCPUs (AMD EPYC), summing to 57 s.", "r²SCAN relaxation (5 atoms, 480 k-points, 6 steps): 16 s on 4 vCPUs (AMD EPYC).", "r²SCAN relaxation (5 atoms, 1,125 k-points, 4 steps): 14 s on 16 vCPUs (AMD EPYC).", "r²SCAN single point with band energies (5 atoms, 512 k-points, bands at 408 k-points): 28 s on 4 vCPUs (AMD EPYC).", "Together these used 11 vCPU-minutes."]}}